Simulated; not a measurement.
{"formula": "Na2ErYTe4", "space_group": "P2/m", "property": "Bader charges", "method": {"name": "r²SCAN+rVV10, with Bader's analysis of the density", "program": "our DFT code", "known_error": "In our tests on ten compounds of lanthanides with 4f in the core, our DFT code's charge on the lanthanide was 0.03 to 0.08 e higher than VASP's, and no other element's differed by more."}, "notes": ["A Bader charge is not an oxidation state: in a salt it's usually smaller, and in an alloy it also counts how the atoms share the space.", "Our own script averages the atoms' charges, and gives any maximum of the density on a bond between two like atoms of a non-metal or metalloid to those atoms.", "The values leave out spin–orbit coupling.", "The remaining notes are on the crystal's structure and ground state.", "Er is calculated as trivalent, with its 4f electrons held in the core, so their moment and levels are left out. Its PAW file is pslibrary's, regenerated with an added f projector that was set by agreement with VASP.", "The gap in r²SCAN+rVV10 is typically 20 to 30% too narrow, by our tests.", "With spin–orbit coupling a gap in r²SCAN+rVV10 is usually too narrow, so it needn't be nearer the real one than the gap without.", "The ground state's values with spin–orbit coupling are our DFT code's without it, plus the changes that VASP finds in r²SCAN, since our DFT code can't add it with our PAW files that hold 4f electrons in the core."], "caution": "The crystal's structure or ground state is in some doubt; see the notes after the results.", "values": {"mean_charges_e": {"Na": 0.85, "Er": 1.81, "Y": 1.88, "Te": -1.35}, "mean_basin_volumes_Å3": {"Na": 10.0, "Er": 16.9, "Y": 16.3, "Te": 48.3}}, "structure": {"cell": {"a": 7.58, "b": 4.378, "c": 7.843, "beta": 108.79}, "sites": [["Na", "1a", 0, 0, 0], ["Na", "1e", 0.5, 0.5, 0], ["Er", "1f", 0, 0.5, 0.5], ["Y", "1g", 0.5, 0, 0.5], ["Te", "2m", 0.2423, 0, 0.7337], ["Te", "2n", 0.2527, 0.5, 0.2649]], "relaxed_in": "r²SCAN+rVV10", "starting_structure": "a calculated one from the Alexandria database"}, "ground_state": {"method": "r²SCAN+rVV10", "program": "our DFT code", "energy_above_hull_meV_per_atom": 0, "magnetic_order_without_4f_moments": "none"}, "notes_on_the_results": {"notes": ["The remaining notes are on the crystal's structure and ground state.", "The ground state's band edges weren't searched for again with spin–orbit coupling, so its gap with that may be too wide."]}, "run_times": {"this_property": ["Our DFT code, r²SCAN+rVV10 single point with Bader charges (8 atoms, 144 k-points): 33 s on 4 vCPUs (Intel Xeon)."]}}